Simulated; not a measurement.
{"formula": "ErPS4", "space_group": "I4_1/acd", "property": "band gap", "method": {"name": "HSE06, without phonons or spin–orbit coupling", "program": "our DFT code", "known_error": "In our tests on six semiconductors with 4f electrons in the core, HSE06's gap was narrower than the measured one, mostly an edge of absorption, by 0.35 eV on average and by up to 0.6."}, "notes": ["HSE06's band edges were sought on its k-mesh, at points where the ground state's bands lie at or near their edges, and where its own levels pointed to a narrower gap. So a place that symmetry doesn't fix is usually taken from those bands, and is only rough.", "Real 4f levels can lie within the gap, and absorb light below it.", "Coordinates of k are in the reciprocal axes of the conventional cell.", "The remaining notes are on the crystal's structure and ground state.", "A real form can lie above another if it is made at high pressure or temperature. DFT can also misrank two forms, as r²SCAN puts rutile above anatase, and hcp Co above bcc.", "Er is calculated as trivalent, with its 4f electrons held in the core, so their moment and levels are left out. Its PAW file is pslibrary's, regenerated with an added f projector that was set by agreement with VASP."], "values": {"band_gap_eV": 3.19, "gap_type": "indirect", "valence_top_at": "zone-boundary point k = (0, 0, 1)", "conduction_bottom_at": "near k = (0.27, 0.07, 1)", "least_direct_gap_eV": 3.22, "least_direct_gap_at": "near k = (0.2, 0, 1)"}, "structure": {"origin_choice": 2, "cell": {"a": 10.669, "c": 18.958}, "sites": [["Er", "8a", 0, 0.25, 0.375], ["Er", "8b", 0, 0.25, 0.125], ["P", "16e", 0.0374, 0, 0.25], ["S", "32g", 0.066, 0.995, 0.66], ["S", "32g", 0.0867, 0.1137, 0.0038]], "relaxed_in": "r²SCAN", "starting_structure": "a measured one from the Crystallography Open Database"}, "ground_state": {"method": "r²SCAN", "program": "our DFT code", "energy_above_hull_meV_per_atom": 11, "band_gap_eV": 2.55, "magnetic_order_without_4f_moments": "none"}, "notes_on_the_results": {"notes": ["At their nearest, the two edges' k-points lie 0.16 Å⁻¹ apart.", "The remaining notes are on the crystal's structure and ground state.", "The crystal lies 11 meV per atom above another structure of this formula, one built by analogy with a form of LuPS₄, in space group P2_1/c."]}, "run_times": {"this_property": ["Our DFT code, HSE06 single point with band energies (48 atoms, 2×2×2 k-mesh, bands at 3 k-points): 5.1 min on 32 vCPUs (AMD EPYC)."]}}